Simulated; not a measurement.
{"formula": "C3H9NO3S", "space_group": "P2_12_12_1", "property": "Bader charges", "method": {"name": "r²SCAN+rVV10, with Bader's analysis of the density", "program": "our DFT code", "known_error": "In our tests on over 100 crystals, our DFT code's and VASP's mean charges of an element differed by 0.01 e in the median, and by about 0.3 e at most, in perchlorates, where our DFT code's match a calculation with all the electrons."}, "notes": ["Sites are numbered by element in the order of the structure's list, and are given only where an element's atoms differ by 0.05 e or more.", "A Bader charge is not an oxidation state: in a salt it's usually smaller, and in an alloy it also counts how the atoms share the space.", "Our own script averages the atoms' charges, and gives any maximum of the density on a bond between two like atoms of a non-metal or metalloid to those atoms.", "The remaining notes are on the crystal's structure and ground state.", "In a crystal of molecules, the gap in r²SCAN+rVV10 was typically 35 to 45% narrower than by G₀W₀ in our tests."], "values": {"mean_charges_e": {"C": 0.13, "H": 0.18, "O": -1.42, "N": -1.11, "S": 3.39}, "charges_of_unlike_sites_e": {"C1": 0.29, "C2": 0.27, "C3": -0.15, "H1": 0.11, "H2": 0.07, "H3": 0.1, "H4": 0.5, "H5": 0.51, "H6": 0.08, "H7": 0.09, "H8": 0.08, "H9": 0.05}, "mean_basin_volumes_Å3": {"C": 8.6, "H": 5.2, "O": 17.2, "N": 10.2, "S": 5.0}}, "structure": {"cell": {"a": 5.338, "b": 8.867, "c": 11.828}, "sites": [["C", "4a", 0.1821, 0.1436, 0.0979], ["C", "4a", 0.1889, 0.8678, 0.0609], ["C", "4a", 0.2082, 0.7363, 0.6741], ["H", "4a", -0.0174, 0.13, 0.1132], ["H", "4a", -0.0073, 0.8612, 0.0847], ["H", "4a", 0.0067, 0.7215, 0.6619], ["H", "4a", 0.011, 0.9964, 0.6005], ["H", "4a", 0.2149, 0.0254, 0.7083], ["H", "4a", 0.2035, 0.8896, 0.9706], ["H", "4a", 0.2149, 0.1677, 0.0088], ["H", "4a", 0.2146, 0.2354, 0.585], ["H", "4a", 0.2431, 0.7631, 0.763], ["O", "4a", 0.1206, 0.9219, 0.3323], ["O", "4a", 0.2022, 0.4784, 0.0294], ["O", "4a", 0.2335, 0.4538, 0.728], ["N", "4a", 0.1967, 0.0041, 0.6226], ["S", "4a", 0.1497, 0.4427, 0.148]], "relaxed_in": "r²SCAN+rVV10", "starting_structure": "a measured one from the Crystallography Open Database"}, "ground_state": {"method": "r²SCAN+rVV10", "program": "our DFT code", "energy_above_hull_meV_per_atom": 128, "magnetic_order": "none"}, "notes_on_the_results": {"notes": ["The remaining notes are on the crystal's structure and ground state.", "Its volume ends 6% smaller than in the measured structure from which it began. The calculation leaves out thermal and zero-point expansion."]}, "run_times": {"this_property": ["Our DFT code, r²SCAN+rVV10 single point with Bader charges (68 atoms, 90 k-points): 34 s on 16 vCPUs (AMD EPYC)."]}}